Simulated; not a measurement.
{"formula": "SrPbO3", "space_group": "Pnma", "property": "the gap in a hybrid made for molecules, with unscreened exchange at long range", "method": {"name": "a long-range corrected hybrid, starting from the crystal as relaxed in r²SCAN", "program": "dft", "settings": {"hybrid": "LC-wPBE"}, "run_in": "LC-ωPBE", "as_run": ["The DFT code calculated the crystal as relaxed in r²SCAN, with no atom moved, in LC-ωPBE, which has no exact exchange at short range and 100% at long range, on PBE."], "in_general": "CAM-B3LYP (Yanai et al., 2004) and LC-ωPBE (Vydrov and Scuseria, 2006) lack a crystal's screening. Spin–orbit coupling and zero-point motion are left out. Allowing for those, in our tests CAM-B3LYP's gaps were 1 to 3 eV too wide in semiconductors and main-group oxides, and LC-ωPBE's 4 to 5, reaching 5 and 7 with partly filled d shells. CAM-B3LYP was within about 1 eV in alkali halides and alkaline-earth fluorides. The DFT code gives the levels and the moments. Our own scripts find the band edges, taking levels between the k-mesh's points from a like hybrid of shorter range."}, "notes": ["The DFT code calculated the crystal as relaxed in r²SCAN, with no atom moved, in LC-ωPBE, which has no exact exchange at short range and 100% at long range, on PBE."], "structure": {"cell": {"a": 6.013, "b": 8.355, "c": 5.876}, "sites": [["Sr", "4c", 0.0491, 0.25, 0.4875], ["Pb", "4a", 0, 0, 0], ["O", "4c", 0.4639, 0.25, 0.597], ["O", "8d", 0.2045, 0.5511, 0.7016]], "relaxed_in": "r²SCAN", "starting_structure": "a measured one from the Crystallography Open Database"}, "values": {"band_gap_by_LC-ωPBE_in_eV": 5.83}, "notes_on_the_results": {"notes": ["Band gap (LC-ωPBE): 5.83 eV, direct, at Γ. r²SCAN's own gap is 1.00 eV, and direct."]}, "run_times": {"this_calculation": ["LC-ωPBE single point (20 atoms, 64 k-points): 3.6 min on 16 vCPUs (AMD EPYC).", "The DFT code, double-range-separated hybrid single point with band energies (20 atoms, 64 k-points, bands at 2 k-points): 3.3 min on 16 vCPUs (AMD EPYC).", "Together these used 1.8 vCPU-hours."]}}